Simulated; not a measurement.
{"formula": "C3H5ClN2O", "space_group": "P2_1/c", "property": "Bader charges", "method": {"name": "r²SCAN+rVV10, with Bader's analysis of the density", "program": "our DFT code", "known_error": "In our tests on over 100 crystals, our DFT code's and VASP's mean charges of an element differed by 0.01 e in the median, and by about 0.3 e at most, in perchlorates, where our DFT code's match a calculation with all the electrons."}, "notes": ["Sites are numbered by element in the order of the structure's list, and are given only where an element's atoms differ by 0.05 e or more.", "A Bader charge is not an oxidation state: in a salt it's usually smaller, and in an alloy it also counts how the atoms share the space.", "Our own script averages the atoms' charges, and gives any maximum of the density on a bond between two like atoms of a non-metal or metalloid to those atoms.", "The remaining notes are on the crystal's structure and ground state.", "In a crystal of molecules, the gap in r²SCAN+rVV10 was typically 35 to 45% narrower than by G₀W₀ in our tests."], "values": {"mean_charges_e": {"C": 0.64, "H": 0.34, "O": -0.73, "N": -1.06, "Cl": -0.76}, "charges_of_unlike_sites_e": {"C1": 1.09, "C2": 0.37, "C3": 0.45, "H1": 0.61, "H2": 0.22, "H3": 0.18, "H4": 0.53, "H5": 0.16, "N1": -0.78, "N2": -1.34}, "mean_basin_volumes_Å3": {"C": 10.0, "H": 4.1, "O": 15.0, "N": 11.3, "Cl": 33.1}}, "structure": {"cell": {"a": 4.178, "b": 10.614, "c": 11.509, "beta": 108.26}, "sites": [["C", "4e", 0.1194, 0.0765, 0.2067], ["C", "4e", 0.2203, 0.5523, 0.8673], ["C", "4e", 0.3637, 0.6022, 0.7863], ["H", "4e", 0.0515, 0.2054, 0.4055], ["H", "4e", 0.0174, 0.1523, 0.1438], ["H", "4e", 0.2112, 0.5838, 0.9551], ["H", "4e", 0.3713, 0.5374, 0.6133], ["H", "4e", 0.5001, 0.6885, 0.7893], ["O", "4e", 0.1119, 0.6354, 0.1366], ["N", "4e", 0.0719, 0.0581, 0.3147], ["N", "4e", 0.2998, 0.5208, 0.6895], ["Cl", "4e", 0.3987, 0.1788, 0.9805]], "relaxed_in": "r²SCAN+rVV10", "starting_structure": "a measured one from the Crystallography Open Database"}, "ground_state": {"method": "r²SCAN+rVV10", "program": "our DFT code", "energy_above_hull_meV_per_atom": 346, "magnetic_order": "none"}, "run_times": {"this_property": ["Our DFT code, r²SCAN+rVV10 single point with Bader charges (48 atoms, 90 k-points): 43 s on 16 vCPUs (Intel Xeon)."]}}